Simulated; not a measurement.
{"formula": "Sc3Co8Ge", "space_group": "R3m", "property": "magnetocrystalline anisotropy and orbital moments", "method": {"name": "r²SCAN with spin–orbit coupling, in the projected form, by second variation, summed by tetrahedra, without the spins' canting", "program": "dft", "known_error": "On 20 ferromagnetic metals in our tests, given their measured structures and orders, it had the measured easy direction for 16 and the anisotropy constant within a factor of two for 10, but another order can reverse its sign. r²SCAN has no unique form for spins that can tilt. On 60 random magnets with small cells, in the DFT code but with smearing, older PAW data and coarser k-meshes, the spin–orbit part in its multicollinear form, which we trust less, differed from the projected form's by a median of 21%, and had the other sign for 6."}, "notes": ["The anisotropy field is 2K/M, the magnetic hardness is √(K/μ₀M²), and the bound on the energy product is for a coercivity as large as that field.", "The anisotropy is for 0 K, and includes the dipolar energy. We haven't tested the orbital moments against measurements.", "An element's sites are numbered as they come in the structure.", "The remaining notes are on the crystal's structure and ground state.", "r²SCAN puts the magnetic metals Cr, Fe and Co too low in energy beside many of their compounds, so one that has been made can seem unstable, most of all where that element is among its competing phases.", "r²SCAN can give a metal moments that are too large, or that the real one lacks, and can choose the wrong order."], "values": {"anisotropy_constant_MJ_per_m3": 0.16, "anisotropy_energy_meV_per_magnetic_atom": 0.02, "easy_axis": "c", "direction_is_clear_of_the_k_point_error": true, "anisotropy_field_T": 0.49, "magnetic_hardness_parameter": 0.56, "bound_on_the_energy_product_kJ_per_m3": 126, "spin_magnetisation_T": 0.8, "orbital_moments_μB": {"spins along c": {"Sc1": -0.014, "Sc2": -0.013, "Sc3": -0.017, "Co1": 0.085, "Co2": 0.09, "Co3": 0.083, "Co4": 0.075}, "spins along a": {"Sc1": -0.014, "Sc2": -0.012, "Sc3": -0.015, "Co1": 0.076, "Co2": 0.077, "Co3": 0.081, "Co4": 0.082}}}, "structure": {"cell": {"a": 4.848, "c": 23.665}, "sites": [["Sc", "3a", 0, 0, 0], ["Sc", "3a", 0, 0, 0.1275], ["Sc", "3a", 0, 0, 0.5076], ["Co", "3a", 0, 0, 0.3149], ["Co", "3a", 0, 0, 0.815], ["Co", "9b", 0.1644, 0.8356, 0.8992], ["Co", "9b", 0.1673, 0.8327, 0.3974], ["Ge", "3a", 0, 0, 0.63]], "relaxed_in": "r²SCAN", "starting_structure": "a calculated one from the Alexandria database"}, "ground_state": {"method": "r²SCAN", "program": "dft", "energy_above_hull_meV_per_atom": 94, "magnetic_order": "ferromagnetic"}, "notes_on_the_results": {"notes": ["Spin–orbit coupling is added to the collinear state by second variation. In r²SCAN the spin moments within atomic spheres are Sc1 −0.35, Sc2 −0.43, Sc3 −0.34, Co1 1.82, Co2 1.66, Co3 1.73, Co4 1.66, Ge 0.09 μB. The magnetic atoms are taken to be those of Co1, Co2, Co3 and Co4.", "The easy axis is c. Spins at right angles to it, along a, cost 0.0196 meV per magnetic atom more, so K = 0.157 MJ/m³, to within about 0.023 from the k-points and how they are summed.", "In meV per magnetic atom, the energy along a less that along c is made of +0.0250 from spin–orbit coupling in second variation with smearing, −0.0057 from removing the smearing and +0.0003 from the dipolar fields between the atoms (without a sample's shape). Half the change in each element's spin–orbit energy is Sc +0.0014, Co +0.0239, Ge −0.0012. That splits what two elements cause together equally between them, and would add up to the first part if second order were exact.", "Orbital moments are means over a site's atoms, projected on orthogonalised (Löwdin) atomic orbitals, in second variation, and positive where parallel to the atom's spin.", "The dipolar part is summed over the spin density of the run without spin–orbit coupling. It leaves out each atom's field on itself, taking an atom to be all the points that lie nearest to it. With touching spheres as the atoms, it would be +0.0005 meV per magnetic atom, in place of +0.0003.", "In its projected form, r²SCAN sees the spin density only along the direction that is being tested, so a tilt of the spins away from that direction has no exchange field. Symmetry lets the spins cant when they lie along some of these directions. The projected form leaves out the energy of that canting, which can exceed the whole anisotropy, and reverse its sign.", "The finest k-mesh has 6,912 points. The directions' energies are summed on it by tetrahedra, which have no smearing but converge more slowly with the k-mesh. The density, the spin and orbital moments and the elements' shares have a Gaussian smearing of 0.1 eV. The PAW data and the cutoff, of 561 eV, are the defaults of the DFT code."]}, "run_times": {"this_property": ["r²SCAN single point (12 atoms, 256 k-points, spin-polarised): 64 s on 4 vCPUs (Intel Xeon).", "NumPy and SciPy, dipolar sum over the spin density: 8 s on 4 vCPUs (Intel Xeon).", "r²SCAN single point with force-theorem magnetic anisotropy, continued from the converged state, 2 runs (12 atoms, 256 k-points, spin-polarised): 9.5 min (2,048-point k-mesh for the non-self-consistent bands) and 22 min (6,912-point k-mesh for the non-self-consistent bands) on 4 vCPUs (Intel Xeon).", "Together these used 2.2 vCPU-hours."]}}